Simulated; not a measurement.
{"formula": "RbMgCl3", "space_group": "P6_3/mmc", "property": "Bader charges", "method": {"name": "r²SCAN+rVV10, with Bader's analysis of the density", "program": "our DFT code", "known_error": "In our tests on over 100 crystals, our DFT code's and VASP's mean charges of an element differed by 0.01 e in the median, and by about 0.3 e at most, in perchlorates, where our DFT code's match a calculation with all the electrons."}, "notes": ["A Bader charge is not an oxidation state: in a salt it's usually smaller, and in an alloy it also counts how the atoms share the space.", "Our own script averages the atoms' charges, and gives any maximum of the density on a bond between two like atoms of a non-metal or metalloid to those atoms.", "The remaining notes are on the crystal's structure and ground state.", "The gap of a halide in r²SCAN+rVV10 is typically 25 to 35% too narrow, by our tests."], "structure": {"cell": {"a": 7.036, "c": 11.773}, "sites": [["Rb", "2a", 0, 0, 0], ["Rb", "2c", "1/3", "2/3", 0.25], ["Mg", "4f", "1/3", "2/3", 0.6184], ["Cl", "6g", 0.5, 0, 0], ["Cl", "6h", 0.8274, 0.6548, 0.25]], "relaxed_in": "r²SCAN+rVV10", "starting_structure": "a calculated one from the Materials Project"}, "values": {"mean_charges_e": {"Rb": 0.89, "Mg": 1.74, "Cl": -0.88}, "mean_basin_volumes_Å3": {"Rb": 27.7, "Mg": 5.3, "Cl": 31.1}}, "ground_state": {"method": "r²SCAN+rVV10", "program": "our DFT code", "energy_above_hull_meV_per_atom": 0, "magnetic_order": "none"}, "run_times": {"this_property": ["Our DFT code, r²SCAN+rVV10 single point with Bader charges (20 atoms, 108 k-points): 26 s on 4 vCPUs (AMD EPYC)."]}}